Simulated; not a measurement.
{"formula": "Ba5Pt5Zn2", "space_group": "C2/m", "property": "plasma frequency and Fermi velocity", "method": {"name": "r²SCAN", "program": "The DFT code and BoltzTraP2 26.3.1", "known_error": "In our tests on 28 metals, its plasma frequencies missed the measured ones by 13% in the median and were mostly too high, most of all in the magnets Fe and FeSn, at 1.7 and 2.6 times the measured."}, "notes": ["BoltzTraP2 interpolated the bands from 1271 irreducible k-points. The sums over the Fermi surface are at 300 K, without spin–orbit coupling. The plasma frequency is Drude's, unscreened. All electrons are taken to have one mean free path λ, which isn't calculated. Correlations that make electrons heavier are left out."], "values": {"plasma_frequency_eV": 2.09, "rms_fermi_velocity_1e5_m_per_s": 4.39, "resistivity_times_mean_free_path_1e-16_ohm_m2": 51.2, "lowest_plasma_frequency_eV": 1.62, "highest_plasma_frequency_eV": 2.55, "resistivity_times_mean_free_path_along_best_axis_1e-16_ohm_m2": 34.0, "resistivity_times_mean_free_path_along_worst_axis_1e-16_ohm_m2": 85.9}, "structure": {"cell": {"a": 15.814, "b": 4.289, "c": 12.367, "beta": 127.49}, "sites": [["Ba", "2a", 0, 0, 0], ["Ba", "4i", 0.3222, 0, 0.4165], ["Ba", "4i", 0.3667, 0, 0.1711], ["Pt", "2c", 0, 0, 0.5], ["Pt", "4i", 0.0613, 0, 0.3309], ["Pt", "4i", 0.308, 0, 0.8598], ["Zn", "4i", 0.3877, 0, 0.7305]], "relaxed_in": "r²SCAN", "starting_structure": "a calculated one from the Alexandria database"}, "ground_state": {"method": "r²SCAN", "program": "dft", "energy_above_hull_meV_per_atom": 67, "magnetic_order": "none"}, "notes_on_the_results": {"notes": ["The plasma frequency is 2.55 eV at 11° from c, 2.02 along b and 1.62 at 11° from the normal to the bc plane, with a root mean square of 2.09. On their own k-mesh, these sums have 0.24 states per eV and atom at the Fermi level.", "The resistivity times λ is 34.0 × 10⁻¹⁶ Ω m² at 10° from c, 57.0 along b and 85.9 at 10° from the normal to the bc plane, with a harmonic mean of 51.2."]}, "run_times": {"this_property": ["r²SCAN single point with band energies, 8 runs (12 atoms, 135 k-points): from 14 s (bands at 69 k-points) to 92 s (bands at 320 k-points) on 16 vCPUs, summing to 4.9 min.", "BoltzTraP2, band interpolation and Boltzmann transport, 4 runs (12 atoms, 5 bands): from 2 s (69 irreducible k-points) to 7 s (1,271 irreducible k-points) on 4 vCPUs (Intel Xeon), summing to 14 s.", "Together these used 79 vCPU-minutes."]}}